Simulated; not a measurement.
{"formula": "HgPaCl4", "space_group": "Imma", "property": "band gap", "method": {"name": "HSE06, without phonons or spin–orbit coupling", "program": "dft", "known_error": "We have no test on such magnets, and in our tests on four magnetic dioxides of actinides HSE06 missed the measured gap by 0.3 eV on average."}, "notes": ["Spin–orbit coupling, which is left out, splits a partly filled f shell, and may change this gap markedly.", "Coordinates of k are in the reciprocal axes of the conventional cell.", "The remaining notes are on the crystal's structure and ground state.", "Few compounds of Pa have been made, so a missing competing phase is likelier than usual.", "A partly filled 5f shell has several states in r²SCAN, and a calculation can end in one that is up to 0.1 eV per atom above the lowest, with another gap and another ranking of the magnetic orders.", "r²SCAN puts the filled 5f levels of protactinium too high and the empty ones too low, so the real gap may be much wider than r²SCAN's, as it was by 1.5 to 2 eV in our tests of three dioxides.", "r²SCAN+rVV10 can choose the wrong magnetic order, or give one to a crystal that really has none."], "caution": "The crystal's structure or ground state is in some doubt; see the notes after the results.", "structure": {"cell": {"a": 7.54, "b": 17.322, "c": 6.196}, "sites": [["Hg", "4e", 0, 0.25, 0.2683], ["Pa", "4a", 0, 0, 0], ["Cl", "8g", 0.25, 0.0709, 0.25], ["Cl", "8h", 0, 0.1168, 0.7537]], "relaxed_in": "r²SCAN+rVV10", "starting_structure": "a calculated one from the Alexandria database"}, "values": {"band_gap_eV": 2.23, "gap_type": "direct", "valence_top_at": "Γ", "conduction_bottom_at": "Γ", "least_direct_gap_eV": 2.23, "band_gap_with_spin_orbit_eV": null}, "ground_state": {"method": "r²SCAN+rVV10", "program": "dft", "energy_above_hull_meV_per_atom": 161, "band_gap_eV": 0.9, "band_gap_with_spin_orbit_eV": 0.73, "magnetic_order": "ferromagnetic", "kind_of_order_is_decided_in_this_method": false}, "notes_on_the_results": {"notes": ["Both edges belong to the majority spin.", "The conduction bands are as low at the zone-boundary point k = (0, 1, 0), to within 0.01 eV.", "HSE06 with spin–orbit coupling isn't set up here for magnets. The change that the coupling makes in r²SCAN+rVV10 would leave a gap of 2.06 eV, but what it does to this partly filled shell there needn't hold in HSE06.", "The remaining notes are on the crystal's structure and ground state.", "The crystal's relaxation began in space group C2/c with 12 atoms in the primitive cell, and ended within 0.03 Å of the higher symmetry of space group Imma.", "The crystal's strongest bonds, judged by their lengths, formed layers before its relaxation, and now form a three-dimensional network.", "The ground state's moments on protactinium are the spins alone, without the orbital moments that spin–orbit coupling brings. The real moments on protactinium, and their order, may be quite different, or they may vanish.", "The magnetic order is undecided, since the lowest states are too close to rank with confidence."]}, "run_times": {"this_property": ["HSE06 single point with band energies (12 atoms, 30 k-points, bands at 4 k-points, spin-polarised): 8.5 min on 16 vCPUs (Intel Xeon).", "HSE06 single point with band energies (12 atoms, 30 k-points, bands at 4 k-points, spin-polarised): 3.6 min on 32 vCPUs (Intel Xeon).", "PBEsol+U single point, 2 runs (12 atoms, 9 k-points, spin-polarised): 24 to 31 s each on 4 vCPUs (Intel Xeon).", "PBEsol+U search for the lowest filling of the orbitals (12 atoms, 9 k-points, spin-polarised, light settings): 4.7 min on 4 vCPUs (Intel Xeon).", "Together these used 4.5 vCPU-hours."]}}